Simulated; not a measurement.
{"formula": "Nb2NiPd9", "space_group": "P4/mmm", "property": "magnetic ground state among collinear orders", "method": {"name": "r²SCAN", "program": "dft", "known_error": "On metals of V to Ni other than oxides and halides in our tests, it told rightly whether a magnet has a net moment or is an antiferromagnet in 82 of 96, made strong magnets' net moments 14% too large on average, and gave moments to 13 of 22 that have no magnetic order. Its competing phases and elements may have used any of our builds. Put on one zero, their energies agreed within 0.13 meV per atom in nine of ten, but about one magnetic run in fifty ended in another state."}, "notes": ["The moments are spins alone, and a site's is that within a sphere whose radius is about 0.4 of its atom's shortest bond.", "Plain r²SCAN's moments in the antiferromagnetic metals that we tested were about right where the measured ones are large, but 1 to 2 μB too high where those are about 2 μB or less. Plain r²SCAN also gives moments, small or large, to many metals that have no magnetic order."], "caution": "Some of these results are doubtful; see the notes after them.", "structure": {"cell": {"a": 3.913, "c": 11.704}, "sites": [["Nb", "2g", 0, 0, 0.3224], ["Ni", "1a", 0, 0, 0], ["Pd", "1c", 0.5, 0.5, 0], ["Pd", "2e", 0, 0.5, 0.5], ["Pd", "2h", 0.5, 0.5, 0.3349], ["Pd", "4i", 0, 0.5, 0.1669]], "relaxed_in": "r²SCAN", "starting_structure": "a calculated one from the Alexandria database"}, "values": {"magnetic_order": "antiferromagnetic", "kind_of_order_is_decided_in_this_method": true, "net_moment_μB_per_formula_unit": 0.0, "site_moments_μB": {"Ni": [1.15, -1.15]}, "list_of_orders": [{"order": "the ground state's order (spins opposed in half of the Ni–Ni pairs at 3.92 Å and none at 11.67 Å)", "energy_meV_per_magnetic_atom": -49}, {"order": "spins opposed in half of the Ni–Ni pairs at 3.92 Å and all at 11.67 Å", "energy_meV_per_magnetic_atom": -48}, {"order": "spins opposed in all of the Ni–Ni pairs at 3.92 Å and none at 11.67 Å", "energy_meV_per_magnetic_atom": -6.6}, {"order": "spins opposed in all of the Ni–Ni pairs at 3.92 Å and all at 11.67 Å", "energy_meV_per_magnetic_atom": -5.4}, {"order": "parallel spins", "energy_meV_per_magnetic_atom": 0}]}, "ground_state": {"method": "r²SCAN", "program": "dft", "energy_above_hull_meV_per_atom": 39}, "notes_on_the_results": {"notes": ["By their coarse meshes of k-points, the list's energies can be several meV off.", "Spins are opposed in half of the Ni–Ni pairs at 3.91 Å and in all at 5.53 Å. The spins form alternating (100) layers, 3.9 Å apart.", "This is the lowest state found from seven collinear starts. The list's distances and energies, per Ni, are from rougher runs with fewer k-points, on the structure relaxed from parallel spins. With the two compared states relaxed and with the full k-points, this state lies 51 meV per Ni below parallel spins. The list leaves out further states, from +5.1 up."]}}